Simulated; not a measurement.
{"formula": "Tl2SI6", "space_group": "Fm-3m", "property": "relaxed structure and formation energy", "method": {"name": "r²SCAN+rVV10", "program": "our DFT code"}, "notes": ["A learned potential took the relaxation's first steps, and DFT finished it. No distortion of lower symmetry was looked for, except any that an order of spins or orbitals brings, so the crystal may be unstable against one.", "The values with spin–orbit coupling rest on a further run, with no atom moved. All the others leave it out. In our tests on six compounds, our DFT code and VASP differed by 0.01 eV per atom on average in the coupling's effect on the formation energy.", "The hull is built from a list of measured and predicted phases of these elements, in the same method. Most of those were relaxed by a learned potential and then loosely by DFT, which in a few left the potential's cell as it was.", "Without spin–orbit coupling, which lowers free atoms of Tl, Pb, Bi and Po, the cohesive energy is too high.", "Its two gaps alone don't show whether spin–orbit coupling has inverted the bands.", "With spin–orbit coupling a gap in r²SCAN+rVV10 is usually too narrow, unless the bands are inverted, so it needn't be nearer the real one than the gap without."], "caution": "Some of these results are doubtful; see the notes after them.", "values": {"formation_energy_eV_per_atom": -0.209, "energy_above_hull_meV_per_atom": 132, "cohesive_energy_eV_per_atom": 2.04, "band_gap_eV": 0.3, "gap_is_direct": false, "least_direct_gap_eV": 0.78, "density_g_per_cm3": 6.07, "volume_Å3_per_atom": 36.52, "magnetic_order": "none", "formation_energy_with_spin_orbit_eV_per_atom": -0.17, "band_gap_with_spin_orbit_eV": 0.14, "least_direct_gap_with_spin_orbit_eV": 0.6, "dimensions_of_bonding": 3, "is_polar": false, "nearest_neighbours_Å": {"S–I": 2.72, "Tl–I": 3.87}, "neighbours": {"Tl": "12 I at 3.87 Å [TlI₁₂ cuboctahedron]", "S": "6 I at 2.72 Å", "I": "1 S at 2.72 Å and 4 Tl at 3.87 Å"}, "lowest_mixture_of_other_formulas": [{"formula": "TlI3", "space_group": "Pnma", "share_of_atoms": 0.889, "formation_energy_eV_per_atom": -0.383, "structure_is_from": "the Materials Project"}, {"formula": "S", "share_of_atoms": 0.111}], "energy_above_that_mixture_meV_per_atom": 132}, "structure": {"cell": {"a": 10.955}, "sites": [["Tl", "8c", 0.25, 0.25, 0.25], ["S", "4a", 0, 0, 0], ["I", "24e", 0.2479, 0, 0]], "relaxed_in": "r²SCAN+rVV10", "before_relaxation": {"source": "a guess, made by putting other elements into a known structure and scaling its cell", "space_group": "Fm-3m", "cell": {"a": 11.264}, "sites": [["Tl", "8c", 0.25, 0.25, 0.25], ["S", "4a", 0, 0, 0], ["I", "24e", 0.245, 0, 0]]}}, "notes_on_the_results": {"notes": ["With a gap as narrow as this crystal's, r²SCAN+rVV10 can put the wrong valley lowest, as it does in Ge.", "Through its 12 I, Tl shares faces with 6 Tl and 4 S, and corners with 12 Tl. Through its 6 I, S shares faces with 8 Tl.", "The formation energy is relative to hcp Tl, orthorhombic S₈ and solid I₂.", "Another structure of this formula, one built by analogy with a form of Tl₂TeI₆, in space group P2_1/c, lies 21 meV per atom below the crystal. That structure has a formation energy of −0.230 eV per atom and 36.2 Å³ per atom, and is listed with 18 atoms in its primitive cell. On its own mesh of k-points, that structure's gap is 0.9 eV in r²SCAN+rVV10 (a full calculation, which looks between those k-points, may find it up to 1 eV narrower, or closed).", "No moments survive from a start with parallel spins.", "The band gap is indirect, from Γ to L. The least direct gap lies at L.", "In r²SCAN+rVV10, a gap as narrow as this crystal's is often half the real one, or less."], "on_the_method": {"known_error": "On compounds with a large volume per atom in our tests, it missed measured formation enthalpies by 0.06 eV per atom and volumes by 1.7% on average. Its competing phases and elements may have used any of our builds. Put on one zero, their energies agreed within 0.13 meV per atom in nine of ten, but about one magnetic run in fifty ended in another state."}}, "run_times": {"relaxation_and_ground_state": ["The learned potential PET-MAD, first guess at the structure, which DFT may not use (9 atoms): 14 s on 4 vCPUs (AMD EPYC).", "Our DFT code, r²SCAN+rVV10 single point, 4 runs (9 atoms): from 10 s (3×3×3 k-mesh, spin-polarised) to 19 s (4×4×4 k-mesh, spin-polarised, light settings) on 4 vCPUs (Intel Xeon), summing to 57 s.", "Our DFT code, r²SCAN+rVV10 relaxation (9 atoms, 4×4×4 k-mesh, 5 steps): 20 s on 4 vCPUs (Intel Xeon).", "Our DFT code, r²SCAN+rVV10 relaxation (9 atoms, 5×5×5 k-mesh, 2 steps): 4 s on 16 vCPUs (Intel Xeon).", "Our DFT code, r²SCAN+rVV10 single point with band energies, 2 runs (9 atoms, 4×4×4 k-mesh): 11 s (bands at 13 k-points) and 23 s (bands at 33 k-points) on 4 vCPUs (Intel Xeon).", "Our DFT code, r²SCAN+rVV10+SOC single point with band energies, 2 runs (9 atoms, 4×4×4 k-mesh): 11 s (bands at 7 k-points) and 12 s (with a search for the band edges over many further k-points) on 16 vCPUs (Intel Xeon).", "Together these used 16 vCPU-minutes."]}}